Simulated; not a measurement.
{"formula": "Ba3SrBi2O9", "space_group": "P-3m1", "property": "Seebeck coefficient against doping and temperature", "of": {"carriers": "holes"}, "method": {"name": "Boltzmann equation at a constant relaxation time, on HSE06's bands with spin–orbit coupling", "program": "The DFT code and BoltzTraP2 26.3.1", "known_error": "In our tests on 16 doped crystals with gaps under 1 eV in r²SCAN, it missed 66 measured coefficients by 20 μV/K in the median, and nine in ten by under 70. Our tests had bands that were fitted to HSE06's levels at fewer k-points."}, "notes": ["Each mass is that of one parabolic band with as many holes and the same conductivity or Seebeck coefficient.", "The values without an axis are for grains of all orientations side by side.", "While one sign of carrier conducts, the coefficient depends on how the relaxation time changes with energy, and not on its length. The second set of values has scattering in proportion to the density of states, which in doped crystals missed measurements by more, nearly always falling short, and sometimes had the wrong sign.", "Doping only moves the Fermi level in the static crystal's bands, which is crude at 10²¹ per cm³. Phonon drag and polarons are left out, and whether the crystal can be so doped or so heated isn't calculated."], "caution": "Some of these results are doubtful; see the notes after them.", "structure": {"cell": {"a": 6.138, "c": 7.64}, "sites": [["Ba", "1a", 0, 0, 0], ["Ba", "2d", "1/3", "2/3", 0.3271], ["Sr", "1b", 0, 0, 0.5], ["Bi", "2d", "1/3", "2/3", 0.8348], ["O", "3e", 0.5, 0, 0], ["O", "6i", 0.1734, 0.8266, 0.6898]], "relaxed_in": "r²SCAN", "starting_structure": "a calculated one from the Alexandria database"}, "values": {"net_doping_per_cm3": [1e+18, 1e+19, 1e+20, 1e+21], "seebeck_coefficient_microvolt_per_K": {"300 K": [748, 550, 354, 170], "600 K": [832, 633, 435, 240], "900 K": [862, 671, 473, 275]}, "seebeck_coefficient_with_scattering_by_density_of_states_microvolt_per_K": {"300 K": [631, 434, 247, 107], "600 K": [769, 571, 374, 192], "900 K": [176, 621, 432, 240]}, "seebeck_coefficient_by_axis_microvolt_per_K": {"a": {"300 K": [753, 555, 359, 174], "600 K": [831, 633, 435, 239], "900 K": [861, 669, 471, 273]}, "c": {"300 K": [734, 536, 340, 159], "600 K": [832, 634, 436, 244], "900 K": [868, 676, 478, 281]}}, "conductivity_over_relaxation_time_1e18_per_ohm_m_s": {"300 K": [0.013, 0.13, 1.2, 11], "600 K": [0.0094, 0.094, 0.94, 8.9], "900 K": [0.0077, 0.077, 0.77, 7.4]}, "conductivity_over_relaxation_time_by_axis_1e18_per_ohm_m_s": {"a": {"300 K": [0.014, 0.14, 1.4, 13], "600 K": [0.011, 0.11, 1.1, 10], "900 K": [0.0088, 0.088, 0.87, 8.4]}, "c": {"300 K": [0.0095, 0.095, 0.93, 8.0], "600 K": [0.0067, 0.067, 0.66, 6.3], "900 K": [0.0056, 0.055, 0.55, 5.4]}}, "undoped_seebeck_coefficient_microvolt_per_K": {"900 K": -671}, "undoped_seebeck_coefficient_with_scattering_by_density_of_states_microvolt_per_K": {"900 K": -764}, "undoped_seebeck_coefficient_by_axis_microvolt_per_K": {"a": {"900 K": -674}, "c": {"900 K": -662}}, "undoped_conductivity_over_relaxation_time_1e18_per_ohm_m_s": {"900 K": 0.0017}, "undoped_conductivity_over_relaxation_time_by_axis_1e18_per_ohm_m_s": {"a": {"900 K": 0.002}, "c": {"900 K": 0.0012}}, "undoped_carriers_of_each_sign_per_cm3": {"900 K": 1.6e+16}, "fermi_level_below_the_valence_band_top_eV": {"300 K": [-0.15, -0.09, -0.03, 0.05], "600 K": [-0.37, -0.25, -0.13, 0.0], "900 K": [-0.61, -0.43, -0.25, -0.07]}, "conductivity_mass_in_electron_masses": {"300 K": [2.2, 2.2, 2.3, 2.5], "600 K": [3.0, 3.0, 3.0, 3.2], "900 K": [3.7, 3.7, 3.7, 3.8]}, "seebeck_mass_in_electron_masses": {"300 K": [7.2, 7.2, 7.3, 7.4], "600 K": [6.9, 6.9, 6.8, 6.8], "900 K": [6.1, 6.1, 6.1, 6.0]}, "highest_power_factor_over_relaxation_time_1e10_W_per_m_K2_s": {"300 K": 33, "600 K": 51, "900 K": 56}, "doping_at_that_power_factor_per_cm3": {"300 K": 1e+21, "600 K": 1e+21, "900 K": 1e+21}, "seebeck_coefficient_at_that_power_factor_microvolt_per_K": {"300 K": 170, "600 K": 240, "900 K": 275}, "gap_of_these_bands_eV": 1.48}, "ground_state": {"method": "r²SCAN", "program": "dft", "energy_above_hull_meV_per_atom": 13, "magnetic_order": "none"}, "notes_on_the_results": {"notes": ["HSE06's levels were calculated at every k-point. A rough fit to them, from r²SCAN's bands, served only to choose the first of those k-points.", "The bands have a gap of 1.48 eV, against a gap of 0.66 eV in r²SCAN with spin–orbit coupling.", "Within 0.3 eV of their top, the valence bands have maxima at Γ (one valley), at A (one valley, 0.01 eV lower), at A (one valley, 0.02 eV lower), at A (one valley, 0.04 eV lower) and further off at other points. Valleys with a barrier of under 15 meV between them count as one. Where two bands cross, the interpolation can make the crossing look like a valley.", "The sums count the calculated bands' states within 1.2 eV of the band edges, with BoltzTraP2's limit on the Fermi function's argument (fd._FD_XMAX) set to 60. For the second set, our script finds the mean squared velocity at each energy in bins of 0.005 meV, on up to eight randomly shifted k-meshes.", "BoltzTraP2 interpolated the bands from 132 k-points that symmetry leaves distinct, and misses further points near the edges by about 3 meV. As a check, the sums were repeated with those further points in the interpolation, with other random shifts. That changes the given tables of Seebeck coefficients and conductivities by 2% or less, with a coefficient's size taken as at least 86 μV/K and at most 500.", "At 900 K and light doping, the undoped crystal's own electrons and holes shrink the second set's values. Those values then hang on the gap.", "The undoped values hang on the gap, and the coefficient above all on the assumption that electrons and holes have the same relaxation time. At 900 K they hold only for a perfect crystal, since a real one's defects can outnumber so few carriers. At 300 and 600 K so few carriers cross the gap that they aren't given.", "The highest power factor is sought among the dopings of 10¹⁷ to 10²¹ per cm³ that give the coefficient the carriers' own sign, and leave the Fermi level within 0.5 eV of the gap. At 300, 600 and 900 K it is still rising at one of those limits.", "The remaining notes are on the crystal's structure and ground state.", "The crystal lies 13 meV per atom above another structure of this formula, one from our own calculations in space group C2.", "At its size, the gap in r²SCAN is typically 20 to 40% too narrow, by our tests, and can be under half the real one."]}, "run_times": {"this_property": ["r²SCAN+SOC single point with band energies, 6 runs (15 atoms, 100 k-points): from 14 s (bands at 18 k-points) to 30 s (bands at 109 k-points) on 16 vCPUs, summing to 2.2 min.", "Gaussian-process model of a hybrid's correction to the bands, 5 runs: 1 to 3 s each on 4 vCPUs (AMD EPYC), summing to 9 s.", "HSE06+SOC single point with band energies, 4 runs (15 atoms, 18 k-points, light settings): from 1.9 min (bands at 12 k-points) to 3.9 min (bands at 18 k-points) on 16 vCPUs (Intel Xeon), summing to 11 min.", "HSE06+SOC single point with band energies, 4 runs (15 atoms, 18 k-points, light settings): from 2.5 min (bands at 16 k-points) to 42 min (bands at 88 k-points) on 16 vCPUs (Intel Xeon), summing to 65 min.", "BoltzTraP2, band interpolation and Boltzmann transport, 2 runs (15 atoms, 15 bands): 28 s (160 irreducible k-points) and 29 s (132 irreducible k-points) on 4 vCPUs (Intel Xeon).", "BoltzTraP2, band interpolation and search for valleys (15 atoms, 15 bands, 132 irreducible k-points): 4 s on 4 vCPUs (Intel Xeon).", "Together these used 21 vCPU-hours."]}}